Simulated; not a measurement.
{"formula": "ScZrFeRu", "space_group": "F-43m", "property": "orbital make-up of the electronic states", "method": {"name": "r²SCAN, with Löwdin's projections of the states", "program": "our DFT code", "known_error": "In our tests on 61 crystals, our DFT code and VASP agreed within 0.05 eV on a centre and 1 point on a share nine times in ten, but another choice of orbitals often changes a share by 10 to 60% of itself, and typically moves a centre by 0.1 eV, or by 0.3 for an early metal's d and 0.7 for a metal's p."}, "notes": ["Our DFT code projects the states on free atoms' orbitals, made orthogonal by Löwdin's method, and our own script averages over energy, so counts and shares are approximate.", "A shell's centre is the mean energy of the middle 80% of its filled states, over all its element's atoms, and its marks are the means around their 10% and 90% points. Its count includes its share of the bonds, so a formally empty shell has one too.", "Energies are from the Fermi level, and states are counted down to −12 eV, or −17 for Sc 3d and Zr 4d. A shell may have gaps between its marks, so its centre is a mean and needn't be a level. Weight in a distant band can pull a mark far out, and the centre too.", "Densities of states are of both spins, and are converged to about 5%, except beside narrow peaks and in dips. Those at the Fermi level are averaged over about 0.1 eV, so beside a steep edge they take in its tail.", "The rest of the states lies in shells that aren't named, such as most elements' outer s, or in no orbital, as between the atoms. Most metals' empty p shells aren't projected on, so their neighbours' counts and shares take in part of that weight.", "The d shell of Sc is wide enough to take in part of the neighbours' states, so its weight in the filled states and at the Fermi level can be too high.", "The remaining notes are on the crystal's structure and ground state.", "r²SCAN puts the magnetic metals Cr, Fe and Co too low in energy beside many of their compounds, so one that has been made can seem unstable, most of all where that element is among its competing phases."], "caution": "The crystal's structure or ground state is in some doubt; see the notes after the results.", "structure": {"cell": {"a": 6.359}, "sites": [["Sc", "4a", 0, 0, 0], ["Zr", "4b", 0.5, 0.5, 0.5], ["Fe", "4c", 0.25, 0.25, 0.25], ["Ru", "4d", 0.75, 0.75, 0.75]], "relaxed_in": "r²SCAN", "starting_structure": "a calculated one from the Alexandria database"}, "values": {"filled_shells": {"Sc 3d": {"electrons_per_atom": 1.9, "centre_eV": -1.72, "lower_mark_eV": -3.3, "upper_mark_eV": -0.4}, "Zr 4d": {"electrons_per_atom": 3.1, "centre_eV": -2.05, "lower_mark_eV": -3.5, "upper_mark_eV": -0.6}, "Fe 3d": {"electrons_per_atom": 7.0, "centre_eV": -0.92, "lower_mark_eV": -2.4, "upper_mark_eV": -0.3}, "Ru 4d": {"electrons_per_atom": 7.5, "centre_eV": -2.14, "lower_mark_eV": -3.3, "upper_mark_eV": -0.8}}, "states_at_the_fermi_level_per_eV_per_atom": 0.46, "mean_states_per_eV_per_atom_in_ranges_from_the_fermi_level": {"−1.5 to 0 eV": 1.64, "−0.3 to 0 eV": 0.88, "0 to 0.3 eV": 0.37, "0 to 1.5 eV": 0.4}, "shares_at_the_fermi_level_percent": {"Fe 3d": 33, "Zr 4d": 16, "Ru 4d": 13, "Sc 3d": 11, "the rest": 27}, "states_at_the_fermi_level_per_eV_per_atom_of_its_element": {"Sc 3d": 0.21, "Zr 4d": 0.29, "Fe 3d": 0.6, "Ru 4d": 0.24}}, "ground_state": {"method": "r²SCAN", "program": "our DFT code", "energy_above_hull_meV_per_atom": 158, "magnetic_order": "ferromagnetic", "kind_of_order_is_decided_in_this_method": false}, "notes_on_the_results": {"notes": ["Within 1.5 eV of the Fermi level the density of states, per eV and atom and averaged over about 0.1 eV, is highest (3.21) at −0.75 eV. It stays above half of that from −1.03 to −0.28 eV. Within 1.5 eV of the Fermi level it is lowest (0.17) at +0.95 eV.", "The remaining notes are on the crystal's structure and ground state.", "The magnetic order is undecided, since the lowest states are too close to rank with confidence. DFT often gives a metal weak moments that the real one lacks, so this one's may not be real."]}, "run_times": {"this_property": ["Our DFT code, r²SCAN single point with density of states, 3 runs (4 atoms, 18×18×18 k-mesh for the density of states, spin-polarised): from 2.9 min (15×15×15 k-mesh) to 3.2 min (10×10×10 k-mesh) on 4 vCPUs (Intel Xeon), summing to 9.1 min."]}}